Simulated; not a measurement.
{"formula": "SmTiO3", "space_group": "Pnma", "property": "band gap", "method": {"name": "HSE06, without phonons or spin–orbit coupling", "program": "our DFT code", "known_error": "In our tests on seven magnetic oxides of Ti or V, HSE06's gap was 0.9 to 2.2 eV wider than the measured one."}, "notes": ["Real 4f levels can lie within the gap, and absorb light below it.", "HSE06 can hold up moments and open a false gap in a compound that is really a metal, as many with one d electron or a mixed valence are.", "Coordinates of k are in the reciprocal axes of the conventional cell.", "The remaining notes are on the crystal's structure and ground state.", "Sm is calculated as trivalent, with its 4f electrons held in the core, so their moment and levels are left out. Its PAW file is pslibrary's, regenerated with an added f projector that was set by agreement with VASP.", "Sm's empty 4f level may really lie below the conduction band, and narrow the gap.", "r²SCAN+U can choose the wrong magnetic order, or give one to a crystal that really has none.", "A U can give moments to a compound with one d electron that really has none, as it does the metal SrVO₃, and VO₂, whose ions really pair."], "caution": "The crystal's structure or ground state is in some doubt; see the notes after the results.", "structure": {"cell": {"a": 5.774, "b": 7.699, "c": 5.422}, "sites": [["Sm", "4c", 0.0712, 0.25, 0.4787], ["Ti", "4a", 0, 0, 0], ["O", "4c", 0.4668, 0.25, 0.6108], ["O", "8d", 0.1937, 0.5524, 0.6955]], "relaxed_in": "r²SCAN+U (U = 1.4 eV on Ti)", "starting_structure": "a calculated one from the Materials Project"}, "values": {"band_gap_eV": 2.03, "gap_type": "direct", "valence_top_at": "Γ", "conduction_bottom_at": "Γ", "least_direct_gap_eV": 2.03, "sizes_of_the_largest_moments_within_atomic_spheres_μB": {"Ti": 0.68}}, "ground_state": {"method": "r²SCAN+U", "program": "our DFT code", "energy_above_hull_meV_per_atom": 0, "band_gap_eV": 1.1, "magnetic_order_without_4f_moments": "ferromagnetic"}, "notes_on_the_results": {"notes": ["Both edges belong to the majority spin.", "The valence bands are as high at a point near k = (0.23, 0.21, 0.03), to within 0.01 eV.", "The remaining notes are on the crystal's structure and ground state.", "The lowest calculated mixture of competing phases rests on the fitted energy of Ti, with which that metal's compounds are usually off by 0.1 eV for each of its atoms, and seldom by over 0.3. Alloys and other metal-rich compounds of Ti are left out in r²SCAN+U, and one of them might lower the mixture."]}, "run_times": {"this_property": ["Our DFT code, HSE06 single point with band energies (20 atoms, 36 k-points, bands at 7 k-points, spin-polarised): 5.9 min on 16 vCPUs (AMD EPYC)."]}}